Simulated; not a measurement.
{"formula": "KGe3As3", "space_group": "Pnma", "property": "relaxed structure and formation energy", "method": {"name": "r²SCAN+rVV10", "program": "dft", "known_error": "On compounds with a large volume per atom in our tests, it missed measured formation enthalpies by 0.06 eV per atom and volumes by 1.7% on average. Its competing phases and elements may have used any of our builds. Put on one zero, their energies agreed within 0.13 meV per atom in nine of ten, but about one magnetic run in fifty ended in another state."}, "notes": ["The hull is built from a list of measured and predicted phases of these elements, in the same method. Most of those were relaxed by a learned potential and then loosely by DFT, which in a few left the potential's cell as it was.", "A label such as Ge1 counts that element's sites, in the structure's order.", "The formation energy is relative to bcc K, diamond Ge and grey As."], "caution": "Some of these results are doubtful; see the notes after them.", "values": {"formation_energy_eV_per_atom": -0.25, "energy_above_hull_meV_per_atom": 13, "cohesive_energy_eV_per_atom": 3.43, "band_gap_eV": 0.9, "gap_is_direct": false, "least_direct_gap_eV": 1.04, "density_g_per_cm3": 4.51, "volume_Å3_per_atom": 25.33, "magnetic_order": "none", "dimensions_of_bonding": 3, "is_polar": false, "nearest_neighbours_Å": {"Ge–As": 2.41, "K–As": 3.31}, "neighbours": {"K": "7 As at 3.31 to 3.96 Å, 2 Ge at 3.54 Å and 2 K at 3.82 Å", "Ge1": "2 As at 2.52 Å and 1 Ge at 2.57 Å [2 more As at 3.47 Å]", "Ge2": "4 As (1 at 2.41, 1 at 2.42 and 2 at 2.46 Å) [GeAs₄ tetrahedron, angles 102 to 112°]", "Ge3": "3 As at 2.48 Å and 1 Ge at 2.57 Å [GeAs₃, with angles of 99 and 100°]", "As1": "3 Ge (2 at 2.46 and 1 at 2.48 Å) and 3 K (2 at 3.57 and 1 at 3.96 Å)", "As2": "3 Ge (1 at 2.41 and 2 at 2.52 Å) and 2 K at 3.33 Å", "As3": "3 Ge (1 at 2.42 and 2 at 2.48 Å) and 1 K at 3.31 Å"}, "lowest_mixture_of_other_formulas": [{"formula": "K2Ge3As3", "space_group": "Pnnm", "share_of_atoms": 0.571, "formation_energy_eV_per_atom": -0.388}, {"formula": "GeAs", "space_group": "C2/m", "share_of_atoms": 0.429, "formation_energy_eV_per_atom": -0.056, "structure_is_from": "the Materials Project"}], "energy_above_that_mixture_meV_per_atom": -5}, "structure": {"cell": {"a": 9.875, "b": 3.817, "c": 18.816}, "sites": [["K", "4c", 0.2367, 0.25, 0.0467], ["Ge", "4c", 0.0075, 0.25, 0.6305], ["Ge", "4c", 0.3267, 0.25, 0.3451], ["Ge", "4c", 0.3984, 0.25, 0.7457], ["As", "4c", 0.0231, 0.25, 0.8688], ["As", "4c", 0.1286, 0.25, 0.4203], ["As", "4c", 0.256, 0.25, 0.2221]], "relaxed_in": "r²SCAN+rVV10", "before_relaxation": {"source": "a calculated one from the Materials Project", "space_group": "Pnma", "cell": {"a": 10.148, "b": 3.875, "c": 18.939}, "sites": [["K", "4c", 0.2213, 0.25, 0.0426], ["Ge", "4c", 0.0206, 0.25, 0.6313], ["Ge", "4c", 0.3077, 0.25, 0.3433], ["Ge", "4c", 0.4136, 0.25, 0.7437], ["As", "4c", 0.0439, 0.25, 0.8693], ["As", "4c", 0.1141, 0.25, 0.4205], ["As", "4c", 0.2388, 0.25, 0.2188]]}}, "notes_on_the_results": {"notes": ["DFT reaches this structure both by itself and after a learned potential has taken the relaxation's first steps. No distortion of lower symmetry was looked for, except any that an order of spins or orbitals brings, so the crystal may be unstable against one.", "Through its 2 As, Ge1 shares corners with 4 Ge (Ge–As–Ge 98 to 102°). Through its 4 As, Ge2 shares corners with 8 Ge (Ge–As–Ge 90 to 102°). Through its 3 As, Ge3 shares corners with 6 Ge (Ge–As–Ge 90 to 100°). That count leaves out K.", "The crystal lies 13 meV per atom above another structure of this formula, one built by analogy with a form of KSi₃As₃, in space group Pbam. That structure has a formation energy of −0.263 eV per atom and 26.4 Å³ per atom, and is listed with 28 atoms in its primitive cell. On its own mesh of k-points, that structure's gap is 1.3 eV in r²SCAN+rVV10.", "No moments survive from a start with parallel spins.", "The band gap is indirect, from a point near k = (0, 0.08, 0) to a point near k = (0.3, 0, 0). At their nearest, the two edges' k-points lie 0.23 Å⁻¹ apart. The least direct gap lies at a point near k = (0.17, 0, 0). Here k is in the reciprocal axes of the conventional cell.", "At its size, the gap in r²SCAN+rVV10 is typically 20 to 40% too narrow, by our tests, and can be under half the real one."]}, "run_times": {"relaxation_and_ground_state": ["r²SCAN+rVV10 single point, 3 runs (28 atoms): from 45 s (12 k-points, spin-polarised) to 54 s (72 k-points) on 4 vCPUs, summing to 2.5 min.", "r²SCAN+rVV10 relaxation, 2 runs (28 atoms, 12 k-points): 33 s (8 steps) and 51 s (10 steps) on 4 vCPUs (AMD EPYC 9R45).", "r²SCAN+rVV10 relaxation (28 atoms, 36 k-points, 8 steps): 38 s on 16 vCPUs (AMD EPYC).", "r²SCAN+rVV10 single point with band energies, 2 runs (28 atoms, 32 k-points): 38 s (bands at 15 k-points) and 2.9 min (bands at 47 k-points) on 4 vCPUs.", "Together these used 40 vCPU-minutes."]}}